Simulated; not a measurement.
{"formula": "GeTe", "space_group": "R3m", "property": "a dopant's or impurity's charge states, levels and formation energy", "of": {"defect": "Ga on Ge's site"}, "series": ["Guests on Ge's site in GeTe (R3m)", "Ga on Ge's site in different crystals"], "results": {"r²SCAN+rVV10": {"method": {"name": "r²SCAN+rVV10 supercell at one k-point, searched from several starting structures in PBEsol, corrected for its size, and set against HSE06's band edges, with the energies of the states that are stable or nearly so from a larger supercell of 100 atoms at four k-points", "program": "VASP 6.6.1 for the supercells and the alignment of the band edges, and our DFT code for the host's permittivities, gap in HSE06 and competing phases, with our own scripts for the search, the relaxations and the size correction", "known_error": "As it's run here, 23 levels of single acceptors were 0.20 eV from measured ones on average, or 48% of their mean depth, and mostly too deep. It gave no value for 1 more, which may be the harder ones. For impurities of all sorts it missed our pass mark in Ge, since it lacked over a fifth of the levels and it often mistook the change from one guest to another: 29 levels were 24% of the gap off on average, and mostly too high. The tests of the method as it's run here weren't blind: the calculation, and our rules for which values count, were refined after results on those cases had been seen, though nothing was fitted to them. With earlier builds and no larger supercell, a blind test missed our pass mark on 15 acceptors, whose depths were 0.20 eV from measured ones on average (75% of the mean depth), and mostly too large. Formation energies were checked only for 8 interstitial 3d metals in Si, and were 0.43 eV (16%) from measured ones on average, and mostly too low.", "formation_energies": "They are VASP's, all shifted by under 0.01 eV, which is our DFT code's difference from it on single points at a charge of −1, each with its own elements. That is because VASP's PAW files here are lighter."}, "values": {"host_band_gap_in_HSE06_eV": 0.72, "stable_charges": [0, -1], "transition_levels": [{"charges": "0/-1", "rests_on": "a hydrogen-like model with r²SCAN's band mass", "above_valence_band_eV": 0.0, "below_conduction_band_eV": 0.72, "kind": "shallow acceptor"}], "formation_energy_with_fermi_level_at_valence_band_top_eV": {"+1": 0.78, "0": 0.77, "-1": 0.77}, "formation_energy_with_fermi_level_in_mid_gap_eV": 0.41, "growth_for_these_energies": {"favours_the_defect": "most", "chemical_potentials_from_elements_at_0_K_eV": {"Ga": -0.83, "Ge": 0.0}, "in_equilibrium_with": ["elemental Ge", "solid Ga₂Te₃ from the Materials Project"]}}, "bader_charges": {"method": "Bader's partition of r²SCAN+rVV10's density in our DFT code, on VASP's structures and spins, in units of e. They are usually much smaller than formal charges.", "by_the_cell's_charge": {"−1": {"guest": 0.38, "atom_that_it_replaces": 0.39, "nearest_neighbours": [{"element": "Te", "count": 6, "mean_charge": -0.43, "in_the_perfect_crystal": -0.39}]}}}, "second_code": {"method": "Our DFT code repeated the stable states in r²SCAN+rVV10 as single points on VASP's structures and spins, with its own PAW files and its own energies of the elements. It then searched each for a lower electronic state, with the spin free and the atoms held. The structures, the band edges, any change in a larger supercell and any hydrogen-like estimate are taken from the first calculation, so those aren't checked.", "formation_energy_from_the_elements_in_mid_gap": {"VASP_eV": -0.42, "dft_eV": -0.42, "difference_as_percent": -0.2}, "search_by_charge": {"−1": "It found no state more than 0.05 eV lower."}}}, "HSE06": {"method": {"name": "HSE06 supercell at one k-point, with the atoms relaxed from where r²SCAN+rVV10 left them after a search in PBEsol, and corrected for its size, with r²SCAN+rVV10's changes of energy in a larger supercell of 100 atoms at four k-points", "program": "Our DFT code, after the semilocal runs in VASP 6.6.1, with our own scripts for the search, the relaxations and the size correction", "known_error": "As it's run here, 22 levels of single acceptors were 0.12 eV from measured ones on average, or 29% of their mean depth. It gave no value for 2 more, which may be the harder ones. For impurities of all sorts it missed our pass mark in Ge, since it lacked over a fifth of the levels and it often mistook the change from one guest to another: 30 levels were 24% of the gap off on average, and mostly too high. The tests of the method as it's run here weren't blind: the calculation, and our rules for which values count, were refined after results on those cases had been seen, though nothing was fitted to them."}, "values": {"host_band_gap_eV": 0.72, "stable_charges": [1, -1], "further_charges_may_be_stable": true, "transition_levels": [{"charges": "+1/-1", "above_valence_band_eV": 0.0, "below_conduction_band_eV": 0.72}]}}, "DD-RSH-CAM": {"method": {"name": "DD-RSH-CAM supercell at one k-point, with the atoms relaxed from where r²SCAN+rVV10 left them after a search in PBEsol, and corrected for its size, with r²SCAN+rVV10's changes of energy in a larger supercell of 100 atoms at four k-points", "program": "Our DFT code, after the semilocal runs in VASP 6.6.1, with our own scripts for the search, the relaxations and the size correction", "known_error": "As it's run here, 20 levels of single acceptors were 0.53 eV from measured ones on average, or 122% of their mean depth, and mostly too deep. We count that as a miss. It gave no value for 4 more, which may be the harder ones. For impurities of all sorts it missed our pass mark in Ge, since it lacked over a fifth of the levels and it often mistook the change from one guest to another: 30 levels were 23% of the gap off on average, and mostly too high. The tests of the method as it's run here weren't blind: the calculation, and our rules for which values count, were refined after results on those cases had been seen, though nothing was fitted to them."}, "values": {"host_band_gap_eV": 0.54, "stable_charges": [0, -1], "transition_levels": [{"charges": "0/-1", "rests_on": "a hydrogen-like model with r²SCAN's band mass", "above_valence_band_eV": 0.0, "below_conduction_band_eV": 0.54, "kind": "shallow acceptor"}]}}}, "agreement": "The functionals r²SCAN+rVV10, HSE06 and DD-RSH-CAM agree that this defect can turn negative (an acceptor level), but not on whether it can also turn positive (a donor level): in r²SCAN+rVV10 and DD-RSH-CAM it is stable at a charge of 0 and −1; in HSE06 at +1 and −1. A level counts here however deep it is, and needn't dope the crystal. Further charges may be stable in HSE06. The one level that can be compared is (0/−1): r²SCAN+rVV10 and DD-RSH-CAM make it shallow by the same hydrogen-like model, and differ by under 1% of the gap. These results aren't independent: the hybrids start from r²SCAN+rVV10's structures and spins, or from each other's, and try no other charge, and r²SCAN+rVV10 takes HSE06's band edges.", "formation_energy_from_the_elements_in_mid_gap": {"about": "The guest comes from its element at 0 K, and any atom that it replaces returns to its own, so no compound limits their chemical potentials. The Fermi level is in the middle of HSE06's gap, and each method has its own lowest charge there. The elements have r²SCAN's structures and magnetic orders in each method, but for weak moments and moves worth under 0.05 eV, and any change that r²SCAN found in a larger supercell is added in each. Unless it's noted otherwise, the r²SCAN and rev-vdW-DF2 values are VASP's, shifted by our DFT code's difference from it on single points in r²SCAN. The HSE06 value comes from the same code and supercells as its levels, with no dispersion forces. The rev-vdW-DF2 value comes from single points in VASP on r²SCAN's structures and spins, at each charge within 0.5 eV of the lowest in r²SCAN. HSE06's and rev-vdW-DF2's formation energies haven't been checked against measurements.", "r²SCAN+rVV10": {"program": "VASP, shifted towards our DFT code", "charge": -1, "energy_eV": -0.42}, "HSE06": {"program": "our DFT code", "charge": -1, "energy_eV": -0.46, "by_charge_with_fermi_level_at_valence_band_top_eV": {"+1": -0.11, "−1": -0.1}}, "rev-vdW-DF2": {"program": "VASP, shifted towards our DFT code", "charge": -1, "energy_eV": -0.32}, "agreement": {"on_the_sign": "they agree", "spread_eV": 0.14, "spread_as_percent_of_the_mean_size": 35}}, "explaining_quantities": {"about": "These are for the first supercell, and the charges that came out stable, except those whose energy is only an estimate. Each functional relaxes from the last one's structure, and stops once it's predicted to gain under 8 meV more (16 in r²SCAN, after its first step), so distances may be a few hundredths of an Å off its own minimum, or still the last one's. One k-point can split bonds that should be equal, by as much as 6% for a soft centre in a narrow gap, and so a splitting of that size doesn't show a real distortion. A guest's move off its site may be false too. Orbitals are Kohn–Sham ones at the supercell's one k-point, which misses the band edges, and count from that functional's own valence-band top with no correction for the cell's charge, so they aren't transition levels. The nearest atoms needn't all be bonded.", "host_band_edges_on_r²SCAN+rVV10's_structure_with_the_mean_potentials_aligned": {"r²SCAN+rVV10": {"valence_band_top_eV": 0.0, "conduction_band_bottom_eV": 0.52}, "HSE06": {"valence_band_top_eV": -0.11, "conduction_band_bottom_eV": 0.61}}, "host_static_permittivity_in_r²SCAN_principal_values": [39.2, 105.8, 105.8], "r²SCAN+rVV10": {"moments_and_shares": "within VASP's atomic spheres", "nearest_atoms_of_the_replaced_atom_Å": {"Te": [2.8, 2.86, 2.86, 3.17, 3.18, 3.23]}, "by_charge": {"-1": {"no_atom_moved_in_this_functional": true, "nearest_atoms_Å": {"Te": [2.93, 2.93, 2.94, 3.12, 3.13, 3.17]}, "guest_off_its_site_Å": 0.09, "largest_move_of_a_host_atom_Å": 0.08, "the_cell's_moment_μB": 0, "highest_filled_orbital": {"eV": -0.26, "percent_on_the_guest": 16}, "lowest_empty_orbital": {"eV": 0.88, "percent_on_the_guest": 0}}}}, "HSE06": {"moments_and_shares": "Hirshfeld's and Voronoi's, in our DFT code", "nearest_atoms_of_the_replaced_atom_Å": {"Te": [2.8, 2.86, 2.86, 3.18, 3.18, 3.23]}, "by_charge": {"+1": {"nearest_atoms_Å": {"Te": [2.69, 2.69, 2.73, 2.74, 3.58, 3.58]}, "guest_off_its_site_Å": 0.42, "largest_move_of_a_host_atom_Å": 0.52, "the_cell's_moment_μB": 0, "highest_filled_orbital": {"eV": -0.54, "percent_on_the_guest": 1}, "lowest_empty_orbital": {"eV": 0.62, "percent_on_the_guest": 16}}, "-1": {"nearest_atoms_Å": {"Te": [2.95, 2.95, 2.95, 3.13, 3.13, 3.16]}, "guest_off_its_site_Å": 0.09, "largest_move_of_a_host_atom_Å": 0.09, "the_cell's_moment_μB": 0, "highest_filled_orbital": {"eV": -0.29, "percent_on_the_guest": 13}, "lowest_empty_orbital": {"eV": 1.14, "percent_on_the_guest": 1}}}}, "DD-RSH-CAM": {"moments_and_shares": "Hirshfeld's and Voronoi's, in our DFT code", "nearest_atoms_of_the_replaced_atom_Å": {"Te": [2.81, 2.87, 2.87, 3.17, 3.17, 3.22]}, "by_charge": {"-1": {"no_atom_moved_in_this_functional": true, "nearest_atoms_Å": {"Te": [2.94, 2.94, 2.95, 3.12, 3.12, 3.15]}, "guest_off_its_site_Å": 0.09, "largest_move_of_a_host_atom_Å": 0.08, "the_cell's_moment_μB": 0, "highest_filled_orbital": {"eV": -0.28, "percent_on_the_guest": 13}, "lowest_empty_orbital": {"eV": 0.89, "percent_on_the_guest": 0}}}}}, "structure": {"host": {"relaxed_in": "r²SCAN+rVV10", "relaxed_by": "our DFT code", "cell": {"a": 4.171, "c": 10.808}, "sites": [["Ge", "3a", 0, 0, 0], ["Te", "3a", 0, 0, 0.4678]], "starting_structure": "a calculated one from the Materials Project"}, "defect_in_r²SCAN+rVV10": {"supercell_vectors_Å": [[0.0, 0.0, -10.808], [10.428, 6.021, -3.603], [0.0, -12.042, -3.603]], "the_16_nearest_atoms_from_the_guest_by_charge_Å": {"-1": [["Te", 0.03, 2.43, 1.64], ["Te", 2.12, -1.2, 1.63], ["Te", -2.1, -1.22, 1.65], ["Te", 0.03, -2.39, -2.01], ["Te", -2.06, 1.22, -2.01], ["Te", 2.12, 1.22, -2.01], ["Ge", 2.06, 3.6, 0.12], ["Ge", -2.09, 3.6, 0.11], ["Ge", 4.16, -0.02, 0.12], ["Ge", 2.08, -3.61, 0.11], ["Ge", -4.18, -0.03, 0.12], ["Ge", -2.11, -3.61, 0.11], ["Ge", 2.07, -1.21, -3.52], ["Ge", -2.09, -1.2, -3.52], ["Ge", -0.01, 2.41, -3.52], ["Ge", 2.09, 1.2, 3.66]]}}}, "notes": {"on all the methods": ["Charges from +1 to −1 were calculated, in a supercell of 50 atoms whose images lie 10.8 Å apart. There, at one mean-value k-point, away from Γ, VASP relaxed 41 defect structures with PBEsol, and then, with r²SCAN+rVV10, the best at each charge that the defect held. A relaxation stops, often at its first step in the second functional, once it is predicted to gain under 4 meV more in the first or 8 meV in the second (16 after its first step), and that gain is counted. One that runs out of steps may have up to 50 meV left. The size correction (after Kumagai and Oba) uses a static permittivity of 39 to 106 by axis. Of the structures in PBEsol, 20 began from random distortions, at charges of +1, 0 and −1. Where PBEsol left other forms near the best there, the lowest few were relaxed in r²SCAN+rVV10 too. Last, two in PBEsol began from the best structure of a nearby charge. That stage, with its finds carried to nearby charges, lowered the first supercell's own state by 0.21 eV at +1.", "Only the nearest neighbours are listed, so longer bonds may be left out.", "Every value leaves out spin–orbit coupling, which in r²SCAN+rVV10 narrows the host's gap by 0.10 eV (20%).", "The host was relaxed with its symmetry kept. On a coarser k-mesh that both codes took, VASP's gap with the supercell's PAW files differs from our DFT code's in HSE06 by −0.020 eV (−2.7%), and in DD-RSH-CAM by +0.030 eV (+5.5%).", "DD-RSH-CAM's share of exact exchange comes from the electronic permittivity in r²SCAN, and wasn't made self-consistent. Fitted to the screening in the random-phase approximation on r²SCAN's bands, its inverse range is 1.21 Å⁻¹.", "The search can still miss a lower structure. In 91 settled defects of a random sample, twelve further random starting structures at each charge that they held lowered the least energy at some Fermi level by over 0.1 eV in 11, in r²SCAN's first supercell. The median of those falls was 0.4 eV (17% of the gap), and the largest 1.9 eV. Counting unstable charges too, 27 of 424 states fell by over 0.1 eV. This record's values include no such further random structures.", "At a charge of +1, the stage with random starts replaced the search's earlier state, for a gain of under 0.5 eV. That earlier state didn't go on to any larger supercell or hybrid, where it could be the lower. ", "To scale any error here, 0.1 eV is 14% of this crystal's gap in HSE06. The tests and other runs of ours that the methods' notes cite mostly used earlier builds of the programs."], "on r²SCAN+rVV10": ["Aligned by the mean electrostatic potential, HSE06's valence-band top lies 0.11 eV below r²SCAN+rVV10's, and its conduction-band bottom 0.09 eV above r²SCAN+rVV10's, whose gap is 0.52 eV with the supercell's settings. Unless it is said below, a deep level stays put while those edges move, so its depth changes by that edge's shift.", "With r²SCAN+rVV10, VASP also relaxed the states that are stable or nearly so in a larger supercell, of 100 atoms whose images lie 14.0 Å apart, and corrected them likewise. That changed their energies by −0.12 eV at +1, −0.01 eV at 0 and +0.03 eV at −1. In that cell they and the perfect crystal were last relaxed with four k-points in place of one, which by itself changed their energies by up to 0.14 eV, except that a state with a trapped or a widely spread carrier kept one, and takes that change from a state without it. One k-point had distorted the perfect crystal there, by 0.06 Å (root mean square), which the four undid. The first supercell keeps such a distortion, of 0.04 Å in r²SCAN+rVV10, so its structures are less sure. The results include those changes, while the structures are the first cell's. Any other charge takes the change of the nearest one that was repeated. Counting from the valence-band top, the first cell alone gave (0/−1) shallow, under 0.01 eV from the valence-band top by a hydrogen-like model.", "The level (0/−1) is shallow: no deeper state of its hole was found by a search that began in PBEsol, and a hydrogen-like model with a calculated band mass of 0.18 free-electron masses binds it by under 0.01 eV. No positive state was found to be stable in the gap (though the crossing (+1/−1) lies only 0.01 eV inside the valence band).", "At a charge of −1, it has 6 Te at 2.93 to 3.17 Å, where Ge had 6 Te at 2.81 to 3.23 Å.", "At a charge of +1 it or the atoms near it can rearrange, but the best such structure that was found misses being stable by 0.01 eV where it comes nearest: it has 4 Te at 2.69 to 2.77 Å, where Ge had 6 Te at 2.81 to 3.23 Å (of which 2 Te are now 3.57 Å away), and lies 0.4 Å off the site.", "The chemical potentials rest on energies at 0 K in r²SCAN+rVV10, by our DFT code, of the elements, the host and any competing phases, each relaxed within its symmetry and searched for lower magnetic states in small cells. Those phases were picked from lists of known and predicted crystals by earlier calculations and learned potentials' estimates, so one may have been missed. Unmeasured cells that seem to be only the host with a little of the guest weren't counted."], "on HSE06": ["Our DFT code then relaxed the perfect cell and three of the defect's structures in HSE06, on the same lattice but without dispersion forces. The perfect cell's atoms moved by up to 0.01 Å, which gained 0.01 eV, and the defect's structures were given the same moves beforehand. The valence-band top and the gap of 0.72 eV are HSE06's by our DFT code for the crystal's own cell, whose atoms were relaxed likewise, but on a k-mesh and with its symmetry kept. That hardly changed the gap.", "At each structure's end our DFT code searched for a lower electronic state, with the net spin free. The atoms were held in that search, so it can miss a state that is lower only once they have moved. For the states that count it found none more than 0.03 eV lower.", "With r²SCAN+rVV10, VASP also relaxed the states that are stable or nearly so in a larger supercell, of 100 atoms whose images lie 14.0 Å apart, and corrected them likewise. That changed their energies by −0.12 eV at +1, −0.01 eV at 0 and +0.03 eV at −1. In that cell they and the perfect crystal were last relaxed with four k-points in place of one, which by itself changed their energies by up to 0.14 eV, except that a state with a trapped or a widely spread carrier kept one, and takes that change from a state without it. One k-point had distorted the perfect crystal there, by 0.06 Å (root mean square), which the four undid. The first supercell keeps such a distortion, of 0.04 Å in r²SCAN+rVV10, so its structures are less sure. HSE06 wasn't run in that cell, and its energies at those charges are given the same changes. Any other charge takes the change of the nearest one that was repeated.", "As the Fermi level rises through the gap, the defect's charge goes from +1 to −1. (+1/−1) lies 0.00 eV above the valence-band top and 0.72 eV below the conduction-band bottom. It takes more than one electron at once, but there the charge 0 lies 0.00 eV higher by a hydrogen-like estimate, so near that a negative U isn't shown.", "Counting from the valence-band top, the study from r²SCAN+rVV10's energies, in the same gap, has (0/−1) shallow, under 0.01 eV from the valence-band top by a hydrogen-like model.", "At a charge of −1, it has 6 Te at 2.95 to 3.16 Å, where Ge had 6 Te at 2.81 to 3.24 Å. At a charge of +1, it has 4 Te at 2.69 to 2.74 Å, where Ge had 6 Te at 2.81 to 3.24 Å (of which 2 Te are now 3.58 Å away), and lies 0.4 Å off the site.", "The defect's own relaxation in HSE06 gained 0.01 eV at +1, 0.01 eV at 0 and 0.01 eV at −1.", "A charge of 0 came out stable in r²SCAN, and here its energy is only an estimate, so the level that skips it may be false.", "The level (+1/−1) lies so near the valence-band top that the charge +1 may not be stable."], "on DD-RSH-CAM": ["Our DFT code then relaxed the perfect cell and three of the defect's structures in DD-RSH-CAM, on the same lattice but without dispersion forces. The perfect cell's atoms moved by up to 0.01 Å, which gained 0.01 eV, and the defect's structures were given the same moves beforehand. The valence-band top and the gap of 0.54 eV are DD-RSH-CAM's by our DFT code for the crystal's own cell, whose atoms were relaxed likewise, but on a k-mesh and with its symmetry kept. That narrowed the gap by 0.01 eV. DD-RSH-CAM's share of exact exchange falls from 100% at short range to 3% at long range, which is the inverse of the crystal's electronic permittivity, and is half way between at 0.4 Å.", "At each structure's end our DFT code searched for a lower electronic state, with the net spin free. The atoms were held in that search, so it can miss a state that is lower only once they have moved. For the states that count it found none more than 0.03 eV lower.", "With r²SCAN+rVV10, VASP also relaxed the states that are stable or nearly so in a larger supercell, of 100 atoms whose images lie 14.0 Å apart, and corrected them likewise. That changed their energies by −0.12 eV at +1, −0.01 eV at 0 and +0.03 eV at −1. In that cell they and the perfect crystal were last relaxed with four k-points in place of one, which by itself changed their energies by up to 0.14 eV, except that a state with a trapped or a widely spread carrier kept one, and takes that change from a state without it. One k-point had distorted the perfect crystal there, by 0.06 Å (root mean square), which the four undid. The first supercell keeps such a distortion, of 0.04 Å in r²SCAN+rVV10, so its structures are less sure. DD-RSH-CAM wasn't run in that cell, and its energies at those charges are given the same changes. Any other charge takes the change of the nearest one that was repeated.", "As the Fermi level rises through the gap, the defect's charge goes from 0 to −1. (0/−1) is shallow: no deeper state of its hole was found, and a hydrogen-like model with a calculated band mass of 0.18 free-electron masses binds it by under 0.01 eV. No positive state was found to be stable in the gap (though the crossing (+1/−1) lies only 0.10 eV inside the valence band).", "Counting from the valence-band top, the study from r²SCAN+rVV10's energies, in HSE06's gap of 0.7 eV, has (0/−1) shallow, under 0.01 eV from the valence-band top by a hydrogen-like model.", "At a charge of −1, it has 6 Te at 2.94 to 3.15 Å, where Ge had 6 Te at 2.82 to 3.22 Å.", "The defect's own relaxation in DD-RSH-CAM gained 0.01 eV at +1, 0.00 eV at 0 and 0.00 eV at −1.", "A shallow level's depth isn't the hybrid's own, since the model takes the mass and permittivity that the study in r²SCAN used."]}, "run_times": ["HSE06 single point, with a search for lower states, in our DFT code (50 atoms): 18 s on one H200.", "HSE06 relaxation, with a search for lower states, in our DFT code, 4 runs (50 atoms): 9 to 17 s each on one H200.", "HSE06 band edges of the host in our DFT code (2 atoms): 6 s on 16 vCPUs (AMD EPYC).", "HSE06 relaxation of the host's own cell in our DFT code (2 atoms): 12 s on 8 vCPUs (AMD EPYC).", "HSE06 band edges of the host in our DFT code (2 atoms): 37 s on 8 vCPUs (Intel Xeon).", "DD-RSH-CAM single point, with a search for lower states, in our DFT code (50 atoms): 15 s on one H200.", "DD-RSH-CAM relaxation, with a search for lower states, in our DFT code, 4 runs (50 atoms): 11 to 18 s each on one H200.", "DD-RSH-CAM band edges of the host in our DFT code (2 atoms): 9 s on 16 vCPUs (AMD EPYC).", "DD-RSH-CAM relaxation of the host's own cell in our DFT code (2 atoms): 9 s on 8 vCPUs (AMD EPYC).", "DD-RSH-CAM band edges of the host in our DFT code (2 atoms): 42 s on 8 vCPUs (Intel Xeon).", "HSE06 single point of a reference in our DFT code, 2 runs (2 to 4 atoms): 16 to 23 s each on 8 vCPUs (AMD EPYC).", "r²SCAN+rVV10 single point, with a search for lower states, in our DFT code, 2 runs (50 atoms): 31 to 38 s each on 8 vCPUs (AMD EPYC).", "r²SCAN+rVV10 single point of a reference in our DFT code, 2 runs (2 to 4 atoms): 5 to 6 s each on 8 vCPUs (AMD EPYC, Intel Xeon)."]}